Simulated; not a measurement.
{"formula": "Rh2(SeO3)3", "space_group": "P6_3/m", "property": "phonon spectrum", "method": {"name": "harmonic phonons by finite displacements in r²SCAN", "program": "The DFT code for the forces and phonopy 4.13 for the interpolation, with our own scripts for the force constants and sums", "known_error": "In our tests of r²SCAN on insulators without moments, the highest optical frequency at Γ, without any longitudinal shift, was typically 1.3% from the measured one (91 crystals) and the entropy at 298 K 1.2% (62), with nine in ten within about 6 and 4%, but one soft polar mode was 30% too low."}, "notes": ["The force constants are from frozen waves at 4 distinct wavevectors, on a superlattice that is at least 14 Å across.", "The LO–TO splitting is from Born charges and ε∞ found by perturbation theory with r²SCAN.", "The optical frequencies at Γ are without the shift of the longitudinal modes.", "The sums over the modes are given whether or not the crystal survives to each temperature, and leave out anharmonicity and thermal expansion.", "An instability between the calculated wavevectors could be missed, as could a weak one to a uniform strain.", "The Debye temperature is that of a Debye spectrum with the same mean frequency, and can lie far from the usual one, which rests on the sound waves.", "The dispersion's lines are in the reciprocal axes of the conventional cell, and run from Γ up to the wave that doubles the primitive cell. A point with * is interpolated, which is least sure for the lowest branches, and can make a real mode imaginary. At ζ = 0 the longitudinal modes have their shift for that direction.", "The remaining notes are on the crystal's structure and ground state.", "In our tests on compounds of Rh, Ir, Pd, Pt or Au with oxygen or a halogen, the gap in r²SCAN was typically 30 to 50% narrower than HSE06's, which may itself be too wide."], "structure": {"cell": {"a": 7.854, "c": 7.482}, "sites": [["Rh", "4f", "1/3", "2/3", 0.0632], ["Se", "6h", 0.3135, 0.0411, 0.25], ["O", "6h", 0.11, 0.5366, 0.25], ["O", "12i", 0.1823, 0.7701, 0.569]], "relaxed_in": "r²SCAN", "starting_structure": "a calculated one from the Open Quantum Materials Database"}, "values": {"has_imaginary_modes": false, "highest_frequency_cm-1": 879, "optical_frequencies_at_gamma_cm-1": [91, 91, 91, 111, 111, 112, 112, 116, 144, 144, 150, 157, 159, 159, 160, 160, 167, 167, 180, 189, 198, 209, 222, 222, 227, 227, 244, 244, 246, 258, 262, 262, 281, 298, 298, 308, 308, 328, 335, 355, 376, 376, 378, 388, 395, 395, 401, 410, 410, 411, 411, 474, 474, 480, 486, 486, 491, 493, 493, 496, 511, 520, 520, 547, 547, 552, 581, 581, 634, 791, 791, 797, 797, 801, 813, 848, 851, 851, 858, 858, 869], "highest_longitudinal_frequency_at_gamma_cm-1": 879, "frequencies_at_zone_boundary_cm-1": {"M": [32, 51, 61, 71, 75, 80, 97, 101, 115, 119, 131, 140, 142, 146, 150, 154, 155, 164, 169, 169, 172, 181, 182, 187, 214, 219, 230, 231, 242, 243, 243, 249, 257, 257, 267, 276, 290, 301, 313, 315, 333, 334, 361, 362, 366, 369, 390, 393, 397, 400, 412, 414, 426, 441, 473, 474, 475, 478, 486, 488, 495, 496, 497, 504, 518, 524, 540, 560, 578, 591, 621, 629, 787, 789, 798, 800, 809, 809, 848, 854, 854, 860, 868, 868], "A": [58, 58, 58, 58, 104, 104, 118, 118, 118, 118, 124, 124, 142, 142, 142, 142, 149, 149, 170, 170, 170, 170, 177, 177, 231, 231, 231, 231, 234, 234, 245, 245, 245, 245, 304, 304, 304, 304, 307, 307, 312, 312, 362, 362, 375, 375, 375, 375, 394, 394, 423, 423, 423, 423, 481, 481, 481, 481, 499, 499, 507, 507, 507, 507, 507, 507, 562, 562, 562, 562, 591, 591, 801, 801, 801, 801, 834, 834, 852, 852, 852, 852, 874, 874], "L": [65, 65, 70, 70, 93, 93, 100, 100, 111, 111, 128, 128, 134, 134, 141, 141, 152, 152, 164, 164, 175, 175, 196, 196, 218, 218, 238, 238, 241, 241, 242, 242, 250, 250, 295, 295, 302, 302, 309, 309, 310, 310, 363, 363, 364, 364, 376, 376, 405, 405, 420, 420, 429, 429, 474, 474, 483, 483, 498, 498, 503, 503, 504, 504, 511, 511, 563, 563, 570, 570, 578, 578, 801, 801, 803, 803, 830, 830, 848, 848, 856, 856, 866, 866]}, "dispersion_cm-1": {"(ζ, 0, 0)": {"ζ = 0": [0, 0, 0, 91, 91, 91, 111, 111, 112, 112, 116, 144, 144, 150, 157, 159, 159, 160, 160, 167, 170, 180, 189, 198, 209, 222, 222, 227, 227, 244, 244, 246, 258, 262, 270, 281, 298, 305, 308, 308, 328, 335, 355, 376, 378, 379, 388, 395, 395, 401, 410, 410, 411, 411, 474, 474, 480, 486, 486, 491, 493, 493, 496, 511, 520, 521, 547, 552, 581, 581, 625, 634, 791, 791, 797, 797, 801, 813, 848, 851, 858, 858, 869, 869], "ζ = 1/4*": [18, 31, 36, 81, 86, 88, 102, 105, 114, 118, 125, 142, 144, 148, 153, 154, 157, 162, 162, 170, 173, 180, 185, 194, 209, 220, 228, 232, 233, 239, 247, 247, 258, 260, 266, 279, 293, 302, 311, 313, 330, 335, 358, 367, 372, 374, 392, 394, 395, 398, 411, 412, 418, 429, 474, 474, 475, 482, 486, 491, 494, 496, 497, 508, 518, 522, 542, 560, 578, 584, 624, 631, 788, 790, 798, 799, 804, 812, 849, 852, 856, 859, 868, 870], "ζ = 1/2": [32, 51, 61, 71, 75, 80, 97, 101, 115, 119, 131, 140, 142, 146, 150, 154, 155, 164, 169, 169, 172, 181, 182, 187, 214, 219, 230, 231, 242, 243, 243, 249, 257, 257, 267, 276, 290, 301, 313, 315, 333, 334, 361, 362, 366, 369, 390, 393, 397, 400, 412, 414, 426, 441, 473, 474, 475, 478, 486, 488, 495, 496, 497, 504, 518, 524, 540, 560, 578, 591, 621, 629, 787, 789, 798, 800, 809, 809, 848, 854, 854, 860, 868, 868]}, "(ζ, ζ, 0)": {"ζ = 0": [0, 0, 0, 91, 91, 91, 111, 111, 112, 112, 116, 144, 144, 150, 157, 159, 159, 160, 160, 167, 170, 180, 189, 198, 209, 222, 222, 227, 227, 244, 244, 246, 258, 262, 270, 281, 298, 305, 308, 308, 328, 335, 355, 376, 378, 379, 388, 395, 395, 401, 410, 410, 411, 411, 474, 474, 480, 486, 486, 491, 493, 493, 496, 511, 520, 521, 547, 552, 581, 581, 625, 634, 791, 791, 797, 797, 801, 813, 848, 851, 858, 858, 869, 869], "ζ = 1/3*": [39, 63, 63, 64, 64, 86, 95, 107, 107, 121, 133, 133, 143, 149, 149, 153, 158, 158, 167, 173, 173, 179, 185, 185, 214, 223, 223, 240, 240, 240, 250, 251, 251, 253, 272, 272, 286, 306, 306, 318, 334, 334, 360, 365, 365, 374, 374, 391, 407, 407, 415, 415, 416, 447, 474, 474, 477, 477, 486, 491, 491, 496, 496, 510, 510, 528, 545, 564, 564, 603, 622, 622, 785, 792, 792, 806, 808, 808, 850, 850, 856, 865, 865, 865], "ζ = 1/2": [32, 51, 61, 71, 75, 80, 97, 101, 115, 119, 131, 140, 142, 146, 150, 154, 155, 164, 169, 169, 172, 181, 182, 187, 214, 219, 230, 231, 242, 243, 243, 249, 257, 257, 267, 276, 290, 301, 313, 315, 333, 334, 361, 362, 366, 369, 390, 393, 397, 400, 412, 414, 426, 441, 473, 474, 475, 478, 486, 488, 495, 496, 497, 504, 518, 524, 540, 560, 578, 591, 621, 629, 787, 789, 798, 800, 809, 809, 848, 854, 854, 860, 868, 868]}, "(0, 0, ζ)": {"ζ = 0": [0, 0, 0, 91, 91, 91, 111, 111, 112, 112, 116, 144, 144, 150, 157, 159, 159, 160, 160, 167, 167, 180, 189, 202, 209, 222, 222, 227, 227, 244, 244, 246, 261, 262, 262, 281, 298, 298, 308, 308, 328, 335, 360, 376, 376, 378, 388, 395, 395, 401, 410, 410, 411, 411, 474, 474, 480, 486, 486, 493, 493, 496, 511, 518, 520, 520, 547, 547, 552, 581, 581, 634, 791, 791, 797, 797, 813, 848, 851, 851, 858, 858, 869, 879], "ζ = 1/4*": [28, 28, 53, 80, 80, 100, 114, 114, 117, 117, 124, 143, 143, 146, 146, 147, 155, 159, 168, 168, 169, 169, 180, 185, 224, 224, 225, 232, 232, 240, 240, 241, 257, 257, 281, 288, 300, 300, 307, 307, 324, 330, 358, 371, 371, 372, 390, 390, 390, 399, 408, 408, 425, 425, 475, 475, 485, 485, 485, 498, 498, 500, 509, 514, 516, 516, 551, 551, 563, 575, 575, 621, 796, 796, 800, 800, 820, 844, 851, 851, 856, 856, 871, 878], "ζ = 1/2": [58, 58, 58, 58, 104, 104, 118, 118, 118, 118, 124, 124, 142, 142, 142, 142, 149, 149, 170, 170, 170, 170, 177, 177, 231, 231, 231, 231, 234, 234, 245, 245, 245, 245, 304, 304, 304, 304, 307, 307, 312, 312, 362, 362, 375, 375, 375, 375, 394, 394, 423, 423, 423, 423, 481, 481, 481, 481, 499, 499, 507, 507, 507, 507, 507, 507, 562, 562, 562, 562, 591, 591, 801, 801, 801, 801, 834, 834, 852, 852, 852, 852, 874, 874]}}, "density_of_states": {"bin_width_cm-1": 50, "percent_of_modes": [2, 6, 11, 10, 10, 5, 6, 8, 6, 9, 6, 5, 1, 0, 0, 3, 6, 6]}, "mean_frequency_cm-1": 380, "mean_frequency_by_element_cm-1": {"Rh": 244, "Se": 259, "O": 452}, "debye_temperature_of_the_mean_frequency_K": 730, "widest_gap_cm-1": 151, "branch_groups": [{"branches": 42, "range_cm-1": [0, 335], "kinetic_energy_percent": {"O": 43, "Se": 34, "Rh": 22}}, {"branches": 12, "range_cm-1": [355, 447], "kinetic_energy_percent": {"O": 79, "Rh": 14}}, {"branches": 12, "range_cm-1": [473, 528], "kinetic_energy_percent": {"O": 87}}, {"branches": 6, "range_cm-1": [540, 634], "kinetic_energy_percent": {"O": 91}}, {"branches": 12, "range_cm-1": [785, 879], "kinetic_energy_percent": {"O": 87, "Se": 12}}], "zero_point_energy_meV_per_atom": 70.8, "vibrational_free_energy_meV_per_atom": {"50 K": 71, "100 K": 69, "200 K": 60, "298 K": 43, "600 K": -43, "1000 K": -211}, "vibrational_entropy_J_per_K_mol_atoms": {"50 K": 1.5, "100 K": 5.1, "200 K": 12.8, "298 K": 19.5, "600 K": 34.1, "1000 K": 46.1}, "isochoric_heat_capacity_J_per_K_mol_atoms": {"50 K": 3.0, "100 K": 7.8, "200 K": 14.7, "298 K": 18.5, "600 K": 22.8, "1000 K": 24.1}, "isochoric_specific_heat_at_298_K_J_per_g_K": 0.442, "mean_on_site_force_constant_N_per_m": {"Rh": 481, "Se": 509, "O": 243}, "rms_displacement_along_one_axis_at_298_K_Å": {"Rh": 0.082, "Se": 0.086, "O": 0.107}, "rms_displacement_along_one_axis_at_0_K_Å": {"Rh": 0.033, "Se": 0.037, "O": 0.06}, "rms_displacement_by_axis_at_298_K_Å": {"Rh": {"c": 0.066, "perpendicular to c": 0.089}, "Se": {"c": 0.077, "perpendicular to c": 0.091}, "O": {"c": 0.096, "perpendicular to c": 0.112}}}, "ground_state": {"method": "r²SCAN", "program": "dft", "energy_above_hull_meV_per_atom": 13, "magnetic_order": "none"}, "notes_on_the_results": {"notes": ["The zone's boundary is listed only where a wave doubles the cell. The softest mode there has 39% of its kinetic energy on Se, 37% on Rh and 24% on O, and moves the atoms mostly perpendicular to c."]}, "run_times": {"this_property": ["r²SCAN single point (28 atoms, 96 k-points): 14 s on 4 vCPUs (AMD EPYC).", "r²SCAN single point, 69 runs: from 16 s (28 atoms, 96 k-points) to 2.7 min (56 atoms, 48 k-points) on 16 vCPUs, summing to 88 min.", "r²SCAN DFPT permittivity and Born charges with their ground state (28 atoms, 4×4×4 k-mesh, further k-points of its own for the field's response): 36 s on 16 vCPUs (Intel Xeon).", "phonopy, phonon spectrum and thermal properties from given force constants (28 atoms): 9 s on 4 vCPUs (AMD EPYC).", "phonopy, phonon density of states from given force constants (28 atoms): 5 s on 4 vCPUs (AMD EPYC).", "phonopy, phonon dispersion from given force constants (28 atoms): 3 s on 4 vCPUs (AMD EPYC).", "Together these used 24 vCPU-hours."]}}